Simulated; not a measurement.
{"formula": "CdGeO3", "space_group": "R-3", "property": "electronic permittivity and Born charges", "method": {"name": "HSE06 perturbation theory, with the ions held, on the structure from r²SCAN", "program": "dft", "known_error": "In our tests of HSE06 on 19 crystals without moments, the electronic permittivity was typically 2% from the measured one, and at worst 35% too low."}, "notes": ["The indices and the reflectance, at normal incidence, hold well below the gap and above the vibrations, and the polarisability is by Clausius and Mossotti's relation.", "Tensors have x along a and y in the plane of a and b, and a Born tensor is that of the atom at its site's listed position, with a row for each direction of the field.", "The structure's stability wasn't tested in HSE06.", "The remaining notes are on the crystal's structure and ground state.", "The measured crystal that matches it was made under high pressure, and may be only metastable at normal pressure.", "A real form can lie above another if it is made at high pressure or temperature. DFT can also misrank two forms, as r²SCAN puts rutile above anatase, and hcp Co above bcc.", "The gap of an oxide of Zn, Cd, In or tetravalent Sn in r²SCAN is often half the real one."], "caution": "The crystal's structure or ground state is in some doubt; see the notes after the results.", "structure": {"cell": {"a": 5.111, "c": 15.016}, "sites": [["Cd", "6c", 0, 0, 0.1336], ["Ge", "6c", 0, 0, 0.3405], ["O", "18f", 0.0103, 0.3933, 0.929]], "relaxed_in": "r²SCAN", "starting_structure": "a measured one from the Crystallography Open Database"}, "values": {"electronic_permittivity": 3.96, "refractive_index": 1.99, "principal_refractive_indices": [1.989, 1.989, 1.989], "birefringence": 0.0, "reflectance_below_the_gap": 0.109, "electronic_polarisability_Å3_per_formula_unit": 6.71, "electronic_permittivity_tensor": [[3.96, 0, 0], [0, 3.96, 0], [0, 0, 3.96]], "born_charges_e": [{"site": "Cd", "mean": 2.52, "tensor": [[2.43, 0.04, 0], [-0.04, 2.43, 0], [0, 0, 2.7]]}, {"site": "Ge", "mean": 4.0, "tensor": [[4.22, -0.07, 0], [0.07, 4.22, 0], [0, 0, 3.56]]}, {"site": "O", "mean": -2.17, "tensor": [[-2.34, -0.25, 0.36], [-0.27, -2.09, -0.29], [0.4, -0.27, -2.09]]}]}, "ground_state": {"method": "r²SCAN", "program": "dft", "energy_above_hull_meV_per_atom": 12, "magnetic_order": "none"}, "notes_on_the_results": {"notes": ["The remaining notes are on the crystal's structure and ground state.", "Another structure of this formula, one from the Materials Project in space group I4_1/a, lies 7 meV per atom below the crystal."]}, "run_times": {"this_property": ["HSE06 single point (10 atoms, 50 k-points): 6 s on 16 vCPUs (AMD EPYC).", "HSE06 DFPT permittivity and Born charges with their ground state (10 atoms, 50 k-points, further k-points of its own for the field's response): 40 s on 16 vCPUs (AMD EPYC).", "Together these used 12 vCPU-minutes."]}}